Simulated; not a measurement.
{"molecule": "Fe(CO)4(PH3)", "what": "The cross section and rate for the ionisation of tetracarbonyl(phosphine)iron by electrons, with its polarisability, in the gas", "formula": "C4H3FeO4P", "ligands": {"CO": "carbonyl", "PH3": "phosphine"}, "about": "Each species is calculated as one molecule in vacuum, in its lowest form found. Molecules are chosen to fill series, and some have never been made.", "series": ["The ions of M(CO)4(PH3), in the gas", "The ions of Fe(CO)4L (L neutral), in the gas"], "method": {"structure": "The lowest form found of the neutral, a singlet, from starts that the learned potential OrbMol-v2 proposed. It was relaxed in ωB97X-D3(BJ), in PySCF.", "cross_section": "The binary-encounter-Bethe (BEB) model of Kim and Rudd (Phys. Rev. A 50, 3954), a formula with no fitted constant, on the binding and kinetic energies of Hartree–Fock orbitals from PySCF 2.15.1. Those are in def2-TZVP. The level with the largest share (99%) of the orbital that ωB97X-D3(BJ)'s ion lacks is moved to ωB97M-V's vertical ionisation energy, as is any that lies above that, and the others keep Hartree–Fock's energies, which are often too deep. The rates depend strongly on those levels, so they're rougher than the peak. It's the total over all the ions that a collision gives, but leaves out excitation followed by autoionisation. Orbitals of like energies are listed together. Atoms beyond Ne have that basis uncontracted, and SBKJC core potentials, after Huo and Kim (Chem. Phys. Lett. 319, 576). Ionisation from those cores is left out.", "on_G₀W₀'s_levels": "The same sum, on ωB97X-D3(BJ)'s orbitals in that basis, with their binding energies from PySCF's G₀W₀ (density-fitted, by analytic continuation), and with no level moved. Each estimates a band of the photoelectron spectrum, without spin–orbit coupling, though beyond about 20 eV a real band often breaks up into satellites. Levels that DFT puts deeper than 40 eV only keep DFT's energies, and are marked so. A level's make-up is Löwdin's, in the free atoms' orbitals.", "dipole_and_polarisability": "ωB97M-V without its VV10 term, in PySCF, with all electrons in x2c-TZVPPall and diffuse functions. The polarisability is the electronic part alone, from the dipole in small static fields."}, "checks_against_measurements": ["On 1 measured peak cross section of a transition metal's compound, BEB on Hartree–Fock's levels is off by 0.30 Å² (2.0%), but that is too few to judge. BEB on G₀W₀'s levels is off by 9.7%.", "The rates, and the cross sections away from the peak, aren't checked.", "On 23 measured first photoelectron bands of transition metals' compounds (mostly closed shells), G₀W₀ is off by a mean of 0.25 eV (2.6%) and at most 0.7 eV, which passes the limit of 5% that was set beforehand. Their deeper levels aren't checked.", "On 16 measured polarisabilities (of hydrides, halides, three metallocenes and OsO4), ωB97M-V is off by a mean of 0.31 Å³ (3.6%), which passes the limit of 6% that was set beforehand, as do its trends. It had no case like this one, so this counts as unchecked."], "doubts": ["Some of these results are doubtful; see the notes after them."], "vertical_ionisation_energy_eV": {"ωB97M-V": 7.74, "PBE0-D3(BJ)": 7.91, "r²SCAN-D4": 8.17, "B2GP-PLYP-D3(BJ)": 9.31}, "Hartree–Fock_orbitals_[binding_eV,kinetic_eV,electrons]": [[9.0, 103.8, 4, "moved to the ionisation energy"], [12.6, 30.8, 2], [12.8, 153.2, 4], [15.4, 28.6, 4], [16.2, 59.3, 2], [16.8, 56.9, 6], [17.4, 52.2, 10], [17.9, 54.6, 4], [19.2, 53.0, 2], [21.6, 69.7, 6], [22.7, 56.1, 2], [24.9, 12.2, 2], [40.7, 77.3, 8], [74.1, 104.0, 6], [114.6, 56.5, 2], [309.5, 436.2, 8], [561.8, 794.4, 8]], "BEB_cross_section_Å²": {"8 eV": 0.049, "10 eV": 0.459, "12 eV": 0.848, "15 eV": 1.63, "20 eV": 4.09, "30 eV": 9.5, "50 eV": 14.9, "70 eV": 16.8, "100 eV": 17.3, "200 eV": 15.0, "500 eV": 9.54, "1000 eV": 5.99}, "its_peak": {"eV": 95, "Å²": 17.3}, "BEB_rate_coefficient_for_Maxwellian_electrons_m³_per_s": {"kT = 2 eV": {"value": 5e-16, "with_the_methods'_highest_and_lowest_ionisation_energies": [2.1e-16, 5e-16]}, "kT = 3 eV": {"value": 3e-15, "with_the_methods'_highest_and_lowest_ionisation_energies": [1.8e-15, 3e-15]}, "kT = 5 eV": {"value": 1.7e-14, "with_the_methods'_highest_and_lowest_ionisation_energies": [1.3e-14, 1.7e-14]}, "kT = 10 eV": {"value": 9.6e-14, "with_the_methods'_highest_and_lowest_ionisation_energies": [8.5e-14, 9.6e-14]}}, "on_G₀W₀'s_levels": {"G₀W₀_levels_[binding_eV,kinetic_eV,electrons,make-up]": [[7.8, 111.6, 4, "51% Fe 3d"], [9.1, 143.9, 4, "77% Fe 3d"], [12.0, 38.4, 2, "53% P 3p"], [14.3, 38.5, 4, "33% H 1s, 25% P 3p"], [14.3, 72.9, 2, "29% O 2p, 24% Fe 3d"], [14.8, 57.6, 4, "48% O 2p, 20% C 2p"], [15.3, 56.7, 6, "62% O 2p, 29% C 2p"], [15.7, 45.8, 4, "44% O 2p, 25% C 2p"], [15.7, 51.5, 2, "51% O 2p, 32% C 2p"], [16.0, 51.7, 4, "54% O 2p, 35% C 2p"], [16.5, 57.7, 2, "51% O 2p"], [18.5, 70.5, 6, "51% O 2p, 21% C 2s"], [19.3, 52.0, 2, "30% C 2s, 23% O 2p"], [22.3, 11.5, 2, "55% P 3s, 33% H 1s"], [34.4, 78.4, 8, "57% O 2s"], [63.7, 103.5, 6, "98% Fe 3p", "DFT's"], [99.0, 56.2, 2, "94% Fe 3s", "DFT's"], [282.9, 435.4, 8, "99% C 1s", "DFT's"], [525.0, 793.7, 8, "100% O 1s", "DFT's"]], "BEB_cross_section_Å²": {"8 eV": 0.0263, "10 eV": 0.496, "12 eV": 1.08, "15 eV": 2.18, "20 eV": 5.9, "30 eV": 12.2, "50 eV": 18.2, "70 eV": 20.1, "100 eV": 20.5, "200 eV": 17.6, "500 eV": 11.1, "1000 eV": 6.91}, "its_peak": {"eV": 91, "Å²": 20.5}, "BEB_rate_coefficient_for_Maxwellian_electrons_m³_per_s": {"kT = 2 eV": 6.1e-16, "kT = 3 eV": 3.9e-15, "kT = 5 eV": 2.3e-14, "kT = 10 eV": 1.2e-13}, "agreement": "Its first level, at 7.84 eV, is 1% above ωB97M-V's vertical ionisation energy. Its peak is 19% above that on Hartree–Fock's levels, and its rate at kT = 3 eV is 31% above theirs."}, "in_ωB97M-V": {"dipole_moment_D": 3.19, "mean_polarisability_Å³": 17.2}, "atoms_in_ωB97X-D3(BJ)_Å": "Fe 0.000 0.000 0.000; C -0.986 -1.232 0.852; O -1.616 -2.010 1.412; C -0.801 1.388 -0.807; O -1.312 2.283 -1.307; C -0.050 -0.957 -1.518; O -0.080 -1.566 -2.482; C 1.790 -0.099 0.046; O 2.935 -0.154 0.092; P 0.062 1.171 1.857; H -0.619 0.691 2.994; H -0.446 2.487 1.855; H 1.308 1.434 2.460", "notes_on_the_results": {"doubts": ["The double hybrid lies 1.14 eV outside the other functionals' range for the vertical ionisation energy. Either side may be wrong, as where one determinant describes a species badly."]}, "run_times": ["ωB97X-D3(BJ) relaxations of a neutral species, with its vibrations, and its single points in four functionals and with spin–orbit coupling, and its ions at that structure, its Hartree–Fock orbitals and its dipole in small fields, in PySCF (13 atoms): 1,312 s on 8 vCPUs (AMD EPYC).", "ωB97X-D3(BJ) single points of a neutral and its cation, with the neutral's Hartree–Fock orbitals and G0W0 levels, in PySCF (13 atoms): 310 s on 8 vCPUs (Intel Xeon)."]}